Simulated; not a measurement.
{"formula": "La4Rh2Sn", "space_group": "Cc", "property": "plasma frequency and Fermi velocity", "method": {"name": "r²SCAN", "program": "The DFT code and BoltzTraP2 26.3.1", "known_error": "In our tests on 28 metals, its plasma frequencies missed the measured ones by 13% in the median and were mostly too high, most of all in the magnets Fe and FeSn, at 1.7 and 2.6 times the measured."}, "notes": ["BoltzTraP2 interpolated the bands from 1161 irreducible k-points. The sums over the Fermi surface are at 300 K, without spin–orbit coupling. The plasma frequency is Drude's, unscreened. All electrons are taken to have one mean free path λ, which isn't calculated. Correlations that make electrons heavier are left out."], "structure": {"cell": {"a": 8.785, "b": 15.785, "c": 7.2, "beta": 127.07}, "sites": [["La", "4a", 0, 0.0208, 0], ["La", "4a", 0.0133, 0.4223, 0.3637], ["La", "4a", 0.0699, 0.2154, 0.6446], ["La", "4a", 0.2563, 0.2169, 0.2972], ["Rh", "4a", 0.3067, 0.093, 0.0197], ["Rh", "4a", 0.4096, 0.336, 0.7038], ["Sn", "4a", 0.1603, 0.3871, 0.9664]], "relaxed_in": "r²SCAN", "starting_structure": "a calculated one from the Alexandria database"}, "values": {"plasma_frequency_eV": 1.27, "rms_fermi_velocity_1e5_m_per_s": 1.73, "resistivity_times_mean_free_path_1e-16_ohm_m2": 56.0, "lowest_plasma_frequency_eV": 1.02, "highest_plasma_frequency_eV": 1.43, "resistivity_times_mean_free_path_along_best_axis_1e-16_ohm_m2": 45.6, "resistivity_times_mean_free_path_along_worst_axis_1e-16_ohm_m2": 78.8}, "ground_state": {"method": "r²SCAN", "program": "dft", "energy_above_hull_meV_per_atom": 64, "magnetic_order": "none"}, "notes_on_the_results": {"notes": ["The plasma frequency is 1.43 eV along b, 1.33 at 13° from c and 1.02 at 13° from the normal to the bc plane, with a root mean square of 1.27. On their own k-mesh, these sums have 0.59 states per eV and atom at the Fermi level.", "The resistivity times λ is 45.6 × 10⁻¹⁶ Ω m² along b, 52.6 at 10° from c and 78.8 at 10° from the normal to the bc plane, with a harmonic mean of 56.0."]}, "run_times": {"this_property": ["r²SCAN single point with band energies, 8 runs (14 atoms, 120 k-points): from 26 s (bands at 64 k-points) to 2.8 min (bands at 581 k-points) on 16 vCPUs, summing to 12 min.", "BoltzTraP2, band interpolation and Boltzmann transport, 4 runs (14 atoms, 7 bands): from 3 s (412 irreducible k-points) to 8 s (1,161 irreducible k-points) on 4 vCPUs (AMD EPYC), summing to 19 s.", "Together these used 3.3 vCPU-hours."]}}